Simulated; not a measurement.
{"formula": "CsLaSnI6", "space_group": "P312", "property": "spin–orbit splittings at the band edges", "method": {"name": "r²SCAN with spin–orbit coupling", "program": "dft", "known_error": "In our tests on 11 semiconductors with no atom heavier than tellurium, r²SCAN's split-off energies were typically 5% under the measured ones (in Carrier and Wei, arXiv:cond-mat/0403409), while its gaps are usually too narrow, and its spin splittings have had only one test against measurement (Sakano et al., arXiv:1205.3005)."}, "notes": ["The bands, and so the gap, were made self-consistent with spin–orbit coupling, with no atom moved.", "Coordinates of k are in the reciprocal axes of the conventional cell.", "The remaining notes are on the crystal's structure and ground state.", "The gap of a halide in r²SCAN+rVV10 is typically 25 to 35% too narrow, by our tests.", "With spin–orbit coupling a gap in r²SCAN+rVV10 is usually too narrow, so it needn't be nearer the real one than the gap without."], "values": {"r²SCAN_gap_without_the_coupling_eV": 2.88, "r²SCAN_gap_with_the_coupling_eV": 2.72, "valence_top_at": "near k = (0.67, −0.33, 0.33)", "conduction_bottom_at": "near k = (0.67, −0.33, 0.25)", "valence_spin_splitting_meV": 56, "conduction_spin_splitting_meV": 57}, "structure": {"cell": {"a": 8.246, "c": 7.785}, "sites": [["Cs", "1a", 0, 0, 0], ["La", "1d", "1/3", "2/3", 0.5], ["Sn", "1f", "2/3", "1/3", 0.5], ["I", "6l", -0.0007, 0.3846, 0.2604]], "relaxed_in": "r²SCAN+rVV10", "starting_structure": "a calculated one from the Alexandria database"}, "ground_state": {"method": "r²SCAN+rVV10", "program": "dft", "energy_above_hull_meV_per_atom": 66, "magnetic_order": "none"}, "notes_on_the_results": {"notes": ["Without the coupling, neither edge is a threefold level that lies clear of the other bands, so no split-off energy is given.", "Spins at the valence edge: the band's two branches lie 56 meV apart, with their spins along [0 0 1]. The edge is a valley away from the k-points at which time reversal makes them meet, so it has no linear coefficient. Of such points the band comes nearest to the edge at L, 90 meV lower, near which its branches part by 2αk, with α of 0.38 eV Å along [0 3 −2], 0.27 along [2 1 0], and 0.09 at right angles to both.", "Spins at the conduction edge: the band's two branches lie 57 meV apart, with their spins along [0 0 1]. The edge is a valley away from the k-points at which time reversal makes them meet, so it has no linear coefficient. Of such points the band comes nearest to the edge at L, 57 meV higher, near which its branches part by 2αk, with α of 0.10 eV Å roughly along [0 1 0], 0.06 along [2 1 0], and next to nothing at right angles to both."]}, "run_times": {"this_property": ["r²SCAN single point, 2 runs (9 atoms): 19 s (3×3×3 k-mesh) and 24 s (96 k-points) on 4 vCPUs (Intel Xeon).", "r²SCAN single point with band energies, 3 runs (9 atoms, 3×3×3 k-mesh): from 42 s (bands at 39 k-points) to 65 s (bands at 25 k-points) on 4 vCPUs (Intel Xeon), summing to 2.8 min.", "r²SCAN+SOC single point with band energies (9 atoms, 3×3×3 k-mesh, with a search for the band edges over many further k-points): 25 s on 16 vCPUs (AMD EPYC).", "Together these used 21 vCPU-minutes."]}}